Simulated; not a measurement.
{"material": "amorphous SiO₂/largely crystalline HfO₂ with an oxide layer of 75% Sc and 25% Ti", "family": "dipole layers between amorphous silica and largely crystalline hafnia", "design": {"dopant": "Ti", "codopant": "Sc", "share": 75}, "added_cations_1e14_per_cm2": {"Sc": 5.44, "Ti": 1.81}, "method": "Learned potentials made this structure. NEP89 quenched the two films, and PET-MAD relaxed them, and then, with every mass set to 25 u, melted the middle of the stack at 5000 K, held it at 3200 K for 4.5 ps, cooled it to 1400 K in 9 ps and then to 100 K, and relaxed it. r²SCAN at 500 eV (PAW, Γ point, dipole correction) then relaxed it for up to 12 steps, towards 0.12 eV/Å. Atoms tagged 0 stayed where the potentials put them, and those tagged 2 moved as one body. The undoped stacks' and crystalline oxides' values were calculated beforehand in the DFT code, with the same PAW files. A threshold shift is the vacuum step of a blank, which is the same stack with a layer of HfO₂, less this stack's.", "check_against_measurements": "This method missed its check: for six elements, differences between mean shifts were 0.32 V off, where 0.25 was allowed and predicting no change gives 0.44. That supports a large change's direction, and not its size. The other quantities are unchecked. Measured with Sc alone, in other stacks: −0.05 V for a whole film of its oxide, with fixed charge taken out (Adachi et al., ECS Transactions 11(4), 157, 2007). Measured with Ti alone, in other stacks: about +0.25 V for 1 nm of its oxide (Maeng et al., Applied Physics Letters 96, 082905, 2010).", "limits": "There is no silicon channel, gate metal or fixed charge, and the layer was put at the interface by hand. The potentials have no explicit long-range electrostatics. PET-MAD's energies favour large dipoles more than r²SCAN's do, so it probably exaggerates differences between layers. The slab's free faces can set its gap. The melt's height is fixed by an assumed volume for each oxide, which the added thickness mostly repeats.", "note": "This is one small glass. Its step scatters from glass to glass by 0.6 to 1.2 V, depending on the layer, so only the mean of many is a prediction. A state's shares are as the DFT code divides it among the atoms, and another division would give other shares.", "zero_of_the_shifts": "The blank only adds HfO₂ to HfO₂, which should shift nothing, yet its vacuum step lies 0.26 ± 0.05 V from that of the stack with no layer, for an unknown cause. So the zero of these shifts is unsure by about that much, and those from the blank were mostly more negative than the measured ones. This layer's mean shift is negative from the blank and positive from the stack with no layer, so the calculation doesn't show which way it moves a threshold.", "threshold_shift_of_all_cells_V": {"mean": -0.134, "standard_error": 0.06, "cells": 128, "mean_from_the_stack_with_no_layer": 0.131}, "r2SCAN": {"vacuum_step_hafnia_less_silica_eV": -1.477, "slab_gap_eV": 2.956, "highest_filled_state_shares": {"O": 0.92, "Si": 0.08, "Hf": 0.0, "Sc": 0.0, "Ti": 0.0}, "lowest_empty_state_shares": {"O": 0.21, "Si": 0.01, "Hf": 0.01, "Sc": 0.03, "Ti": 0.73}, "threshold_shift_V": 0.479, "largest_force_left_eV_per_angstrom": 0.203, "dopants": {"Sc": {"effective_coordination_number": 5.13, "oxygen_bond_angstrom": 2.102, "share_of_its_oxygens_on_Si": 0.35, "share_of_its_oxygens_on_Hf": 0.58}, "Ti": {"effective_coordination_number": 4.17, "oxygen_bond_angstrom": 1.864, "share_of_its_oxygens_on_Si": 0.5, "share_of_its_oxygens_on_Hf": 0.12}}, "Si_O_Si_bridges": 41, "oxygens_on_one_Si": 13, "O_O_bonds": 0}, "structure_from_the_learned_potentials": {"cell_angstrom": [10.5, 10.5, 29.0], "elements": "O O Si Si Si Si O Si O O O Si O O O O O O O O Si Si Si Si O O O O O O O Si O O O O O O Si O Si O O O Si Si Si Si O O Si Si Si O O O Si O O O O O O Si Si Si O O O O O O Hf O O O Hf O Hf O O Hf Hf O Hf O O O O Hf O Hf Hf O O O O O O O O O O O O O O O O Hf O O Hf Hf O Hf O O O O Hf Hf Hf O Hf Hf Hf Hf O O O O O O Hf O O O O Hf Hf O O Hf Sc O Sc O O O Sc Ti O Sc O O O O O Sc O Ti O Sc O", "tags": "010000111110011101010010010000100010011011011011111011111011000100110000112111222221222122211122112221212111111212222112121212211211222112112121111111111111111111111", "positions_angstrom": [[1.488, 1.186, 7.119], [3.652, 1.514, 10.023], [5.208, 3.607, 6.463], [2.001, 6.512, 8.684], [0.108, 1.765, 7.814], [2.524, 10.424, 6.893], [9.993, 4.658, 12.336], [8.202, 0.356, 12.218], [3.574, 3.226, 12.152], [3.833, 0.597, 12.464], [7.234, 1.386, 13.019], [10.142, 4.735, 8.114], [2.964, 9.984, 8.412], [6.69, 7.95, 10.604], [4.679, 9.648, 10.432], [6.176, 0.111, 15.513], [0.076, 7.246, 5.32], [2.695, 6.76, 16.032], [6.92, 10.474, 6.332], [5.548, 9.224, 13.0], [5.449, 0.636, 6.666], [6.545, 5.991, 6.605], [4.296, 3.71, 13.516], [3.738, 6.014, 6.328], [5.057, 3.62, 8.08], [5.906, 3.647, 13.349], [7.717, 6.801, 5.849], [5.443, 2.107, 5.986], [2.614, 6.814, 5.496], [1.752, 9.341, 5.962], [2.018, 7.241, 10.138], [5.653, 4.68, 9.143], [9.348, 0.839, 7.304], [1.266, 7.563, 7.688], [7.417, 0.04, 10.836], [9.539, 5.99, 7.293], [3.376, 6.123, 7.913], [3.071, 8.571, 12.143], [9.019, 4.486, 11.058], [9.103, 8.836, 6.435], [4.319, 9.593, 12.032], [0.2, 1.458, 9.402], [10.342, 3.314, 7.333], [8.303, 9.683, 13.34], [7.332, 3.009, 13.036], [9.23, 7.217, 6.249], [3.172, 1.79, 11.565], [1.134, 6.985, 16.409], [5.377, 4.725, 10.622], [9.432, 4.152, 9.492], [0.516, 0.756, 10.842], [4.172, 0.146, 9.291], [1.65, 8.333, 11.348], [9.702, 0.793, 11.805], [8.184, 5.812, 10.671], [0.584, 7.919, 12.467], [7.957, 7.201, 11.379], [7.96, 9.428, 8.529], [1.158, 9.769, 10.674], [8.99, 8.389, 10.778], [6.523, 4.466, 6.037], [3.907, 4.44, 5.9], [3.986, 0.092, 6.146], [7.698, 9.146, 10.074], [1.427, 7.761, 6.071], [8.323, 10.082, 7.102], [8.264, 3.228, 14.37], [5.621, 7.697, 15.148], [5.176, 6.732, 6.138], [1.083, 5.178, 8.724], [6.45, 5.825, 8.256], [5.37, 0.556, 8.285], [7.664, 1.761, 19.497], [1.563, 1.71, 11.612], [7.556, 4.276, 21.858], [2.209, 5.668, 20.012], [5.843, 9.527, 18.439], [9.302, 0.443, 19.97], [7.557, 8.057, 23.237], [0.561, 6.81, 21.656], [4.056, 4.282, 21.868], [5.807, 5.393, 22.141], [4.055, 8.06, 23.243], [2.47, 0.388, 19.898], [5.807, 0.149, 22.15], [0.557, 4.281, 21.867], [9.306, 1.511, 23.63], [5.89, 2.905, 19.44], [2.306, 1.516, 23.637], [4.056, 2.812, 23.261], [5.807, 1.513, 23.627], [0.478, 1.844, 19.651], [7.436, 6.88, 19.538], [8.104, 7.009, 12.97], [2.307, 9.208, 23.674], [2.306, 3.961, 23.68], [5.749, 5.725, 20.04], [0.591, 0.428, 18.17], [9.303, 3.956, 23.679], [0.559, 9.535, 21.857], [4.049, 1.563, 21.674], [4.306, 0.432, 17.995], [2.305, 6.766, 23.621], [5.934, 2.623, 16.529], [7.555, 1.558, 21.672], [9.354, 8.211, 19.259], [7.51, 0.256, 18.049], [4.113, 8.44, 17.997], [7.368, 5.338, 18.156], [5.604, 4.154, 17.806], [5.817, 0.424, 20.035], [4.044, 6.811, 21.657], [9.25, 4.427, 18.018], [0.558, 8.058, 23.242], [5.809, 9.204, 23.669], [2.307, 0.154, 22.155], [7.557, 9.531, 21.851], [8.937, 5.208, 16.194], [0.2, 6.786, 15.125], [4.055, 9.535, 21.858], [0.69, 1.643, 16.288], [0.556, 2.811, 23.262], [4.103, 1.772, 19.563], [9.308, 6.761, 23.609], [0.515, 7.13, 19.52], [9.306, 5.392, 22.141], [2.306, 5.398, 22.146], [2.462, 9.758, 18.127], [9.342, 3.009, 19.802], [5.81, 3.958, 23.68], [5.801, 8.221, 19.951], [2.28, 2.951, 19.897], [5.805, 6.764, 23.608], [0.558, 1.563, 21.675], [7.556, 2.809, 23.258], [0.919, 8.38, 17.294], [2.204, 8.216, 19.61], [9.305, 9.202, 23.667], [9.371, 5.695, 19.817], [2.307, 4.351, 18.457], [9.308, 0.148, 22.15], [9.476, 0.665, 16.126], [7.555, 6.805, 21.654], [4.061, 7.03, 19.555], [4.351, 1.461, 16.027], [2.378, 0.53, 16.305], [9.903, 4.52, 14.361], [3.81, 2.738, 14.713], [0.798, 5.871, 17.734], [5.612, 5.371, 16.124], [9.342, 9.84, 18.006], [6.685, 9.177, 14.467], [8.198, 2.76, 17.651], [7.656, 1.705, 15.94], [0.567, 3.146, 15.078], [8.15, 8.268, 15.37], [7.092, 7.958, 17.808], [7.93, 3.376, 11.58], [3.734, 3.002, 17.823], [9.61, 8.028, 13.762], [3.964, 5.283, 13.883], [4.352, 6.37, 15.26], [0.632, 3.125, 17.85], [7.33, 6.652, 16.218], [3.984, 5.494, 18.18]]}, "structure_after_r2SCAN": {"cell_angstrom": [10.5, 10.5, 29.0], "elements": "O O Si Si Si Si O Si O O O Si O O O O O O O O Si Si Si Si O O O O O O O Si O O O O O O Si O Si O O O Si Si Si Si O O Si Si Si O O O Si O O O O O O Si Si Si O O O O O O Hf O O O Hf O Hf O O Hf Hf O Hf O O O O Hf O Hf Hf O O O O O O O O O O O O O O O O Hf O O Hf Hf O Hf O O O O Hf Hf Hf O Hf Hf Hf Hf O O O O O O Hf O O O O Hf Hf O O Hf Sc O Sc O O O Sc Ti O Sc O O O O O Sc O Ti O Sc O", "tags": "010000111110011101010010010000100010011011011011111011111011000100110000112111222221222122211122112221212111111212222112121212211211222112112121111111111111111111111", "positions_angstrom": [[1.488, 1.186, 7.119], [3.643, 1.502, 10.017], [5.208, 3.607, 6.463], [2.001, 6.512, 8.684], [0.108, 1.765, 7.814], [2.524, 10.424, 6.893], [9.89, 4.878, 12.135], [8.308, 0.21, 12.183], [3.54, 3.264, 12.052], [3.977, 0.656, 12.485], [7.391, 1.227, 13.078], [10.142, 4.735, 8.114], [2.964, 9.984, 8.412], [6.516, 7.904, 10.456], [4.704, 9.67, 10.422], [6.334, -0.327, 15.342], [0.076, 7.246, 5.32], [2.848, 6.706, 15.545], [6.92, 10.474, 6.332], [5.603, 9.146, 12.889], [5.449, 0.636, 6.666], [6.545, 5.991, 6.605], [4.407, 3.709, 13.341], [3.738, 6.014, 6.328], [5.057, 3.62, 8.08], [5.976, 3.442, 13.071], [7.717, 6.801, 5.849], [5.443, 2.107, 5.986], [2.614, 6.814, 5.496], [1.752, 9.341, 5.962], [2.124, 7.254, 10.107], [5.653, 4.68, 9.143], [9.348, 0.839, 7.304], [1.266, 7.563, 7.688], [7.47, -0.091, 10.841], [9.539, 5.99, 7.293], [3.376, 6.123, 7.913], [3.064, 8.684, 12.123], [8.884, 4.456, 10.964], [9.103, 8.836, 6.435], [4.356, 9.626, 12.006], [0.225, 1.522, 9.414], [10.342, 3.314, 7.333], [8.427, 9.48, 13.208], [7.442, 2.866, 12.907], [9.23, 7.217, 6.249], [3.208, 1.787, 11.557], [1.288, 6.756, 15.887], [5.244, 4.734, 10.589], [9.32, 4.25, 9.42], [0.569, 0.732, 10.792], [4.172, 0.146, 9.291], [1.725, 8.375, 11.235], [9.772, 0.699, 11.761], [7.754, 5.589, 10.746], [0.63, 7.929, 12.281], [7.631, 7.052, 11.321], [7.96, 9.428, 8.529], [1.185, 9.759, 10.514], [8.835, 8.092, 10.741], [6.523, 4.466, 6.037], [3.907, 4.44, 5.9], [3.986, 0.092, 6.146], [7.656, 9.025, 10.031], [1.427, 7.761, 6.071], [8.323, 10.082, 7.102], [8.412, 3.17, 14.154], [5.869, 7.418, 14.977], [5.176, 6.732, 6.138], [1.083, 5.178, 8.724], [6.45, 5.825, 8.256], [5.37, 0.556, 8.285], [7.944, 1.416, 18.96], [1.615, 1.594, 11.66], [7.783, 4.047, 21.308], [2.533, 5.423, 19.435], [6.048, 9.323, 17.826], [9.553, 0.229, 19.548], [7.784, 7.828, 22.686], [0.788, 6.581, 21.105], [4.283, 4.053, 21.317], [6.034, 5.163, 21.591], [4.282, 7.831, 22.692], [2.632, 0.149, 19.344], [6.034, -0.081, 21.599], [0.784, 4.052, 21.317], [9.533, 1.282, 23.079], [6.152, 2.616, 18.928], [2.532, 1.287, 23.086], [4.283, 2.583, 22.71], [6.034, 1.284, 23.077], [0.698, 1.503, 19.086], [7.635, 6.695, 19.015], [7.745, 7.013, 12.941], [2.534, 8.979, 23.123], [2.533, 3.731, 23.13], [5.893, 5.471, 19.448], [0.726, 0.128, 17.571], [9.53, 3.727, 23.128], [0.786, 9.306, 21.307], [4.276, 1.334, 21.124], [4.453, 0.219, 17.471], [2.532, 6.536, 23.07], [6.128, 2.281, 16.035], [7.782, 1.329, 21.122], [9.523, 7.903, 18.594], [7.831, -0.056, 17.478], [4.31, 8.227, 17.431], [7.637, 5.103, 17.724], [5.893, 3.865, 17.302], [6.055, 0.155, 19.458], [4.271, 6.582, 21.106], [9.486, 4.129, 17.641], [0.785, 7.829, 22.691], [6.036, 8.975, 23.118], [2.534, -0.075, 21.604], [7.784, 9.302, 21.3], [9.238, 4.984, 15.84], [0.382, 6.417, 14.605], [4.282, 9.306, 21.307], [0.886, 1.388, 15.732], [0.783, 2.582, 22.711], [4.341, 1.547, 19.036], [9.535, 6.532, 23.059], [0.677, 6.894, 18.993], [9.533, 5.163, 21.591], [2.533, 5.169, 21.595], [2.611, 9.537, 17.569], [9.588, 2.738, 19.27], [6.036, 3.729, 23.129], [5.984, 7.998, 19.392], [2.502, 2.708, 19.34], [6.032, 6.535, 23.057], [0.785, 1.334, 21.124], [7.783, 2.58, 22.707], [0.974, 8.203, 16.617], [2.366, 7.972, 18.974], [9.532, 8.972, 23.116], [9.64, 5.425, 19.359], [2.538, 4.096, 17.905], [9.535, -0.081, 21.6], [9.693, 0.404, 15.468], [7.782, 6.576, 21.103], [4.283, 6.805, 18.964], [4.48, 1.256, 15.555], [2.576, 0.304, 15.74], [10.14, 4.359, 14.076], [3.89, 2.807, 14.573], [1.041, 5.673, 17.226], [6.072, 5.011, 15.63], [9.5, 9.268, 16.884], [6.814, 8.832, 14.212], [8.378, 2.52, 17.156], [7.833, 1.374, 15.523], [0.81, 2.911, 14.566], [8.63, 8.111, 15.277], [7.219, 7.672, 17.302], [8.07, 3.121, 11.439], [4.023, 2.806, 17.368], [9.647, 7.73, 13.438], [4.212, 5.285, 13.7], [4.591, 6.115, 15.237], [0.865, 2.875, 17.312], [7.653, 6.296, 15.834], [4.227, 5.342, 17.377]]}, "run_times": ["melt and quench of 2 cells with the learned potential PET-MAD, 64 runs (165 atoms): 2,443 to 5,454 s each on 4 vCPUs (AMD EPYC, Intel Xeon).", "r²SCAN relaxation, 128 runs (165 atoms): 82 to 1,142 s each on 16 vCPUs (AMD EPYC, Intel Xeon).", "HSE06 single point, 4 runs (165 atoms): 401 to 666 s each on 16 vCPUs (AMD EPYC)."]}